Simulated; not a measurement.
{"material": "amorphous SiO₂/largely crystalline HfO₂ with an oxide layer of 75% Y and 25% Ge", "family": "dipole layers between amorphous silica and largely crystalline hafnia", "design": {"dopant": "Y", "codopant": "Ge", "share": 25}, "added_cations_1e14_per_cm2": {"Ge": 1.81, "Y": 5.44}, "method": "Learned potentials made this structure. NEP89 quenched the two films, and PET-MAD relaxed them, and then, with every mass set to 25 u, melted the middle of the stack at 5000 K, held it at 3200 K for 4.5 ps, cooled it to 1400 K in 9 ps and then to 100 K, and relaxed it. r²SCAN at 500 eV (PAW, Γ point, dipole correction) then relaxed it for up to 12 steps, towards 0.12 eV/Å. Atoms tagged 0 stayed where the potentials put them, and those tagged 2 moved as one body. The undoped stacks' and crystalline oxides' values were calculated beforehand in the DFT code, with the same PAW files. A threshold shift is the vacuum step of a blank, which is the same stack with a layer of HfO₂, less this stack's.", "check_against_measurements": "This method missed its check: for six elements, differences between mean shifts were 0.32 V off, where 0.25 was allowed and predicting no change gives 0.44. That supports a large change's direction, and not its size. The other quantities are unchecked. No measured shift was compared for Ge. Measured with Y alone, in other stacks: −0.14 V for 0.1 nm of its oxide, and −0.22 V for 0.7 nm (Zheng et al., IEEE Transactions on Electron Devices, 2022).", "limits": "There is no silicon channel, gate metal or fixed charge, and the layer was put at the interface by hand. The potentials have no explicit long-range electrostatics. PET-MAD's energies favour large dipoles more than r²SCAN's do, so it probably exaggerates differences between layers. The slab's free faces can set its gap. The melt's height is fixed by an assumed volume for each oxide, which the added thickness mostly repeats.", "note": "This is one small glass. Its step scatters from glass to glass by 0.6 to 1.2 V, depending on the layer, so only the mean of many is a prediction. A state's shares are as the DFT code divides it among the atoms, and another division would give other shares.", "zero_of_the_shifts": "The blank only adds HfO₂ to HfO₂, which should shift nothing, yet its vacuum step lies 0.26 ± 0.05 V from that of the stack with no layer, for an unknown cause. So the zero of these shifts is unsure by about that much, and those from the blank were mostly more negative than the measured ones.", "threshold_shift_of_all_cells_V": {"mean": -0.322, "standard_error": 0.075, "cells": 128, "mean_from_the_stack_with_no_layer": -0.057}, "r2SCAN": {"vacuum_step_hafnia_less_silica_eV": -1.889, "slab_gap_eV": 3.281, "highest_filled_state_shares": {"O": 0.93, "Si": 0.06, "Hf": 0.01, "Y": 0.0, "Ge": 0.0}, "lowest_empty_state_shares": {"O": 0.39, "Si": 0.0, "Hf": 0.61, "Y": 0.0, "Ge": 0.0}, "threshold_shift_V": 0.914, "largest_force_left_eV_per_angstrom": 0.104, "dopants": {"Ge": {"effective_coordination_number": 3.93, "oxygen_bond_angstrom": 1.764, "share_of_its_oxygens_on_Si": 0.25, "share_of_its_oxygens_on_Hf": 0.62}, "Y": {"effective_coordination_number": 5.65, "oxygen_bond_angstrom": 2.282, "share_of_its_oxygens_on_Si": 0.37, "share_of_its_oxygens_on_Hf": 0.59}}, "Si_O_Si_bridges": 42, "oxygens_on_one_Si": 11, "O_O_bonds": 0}, "structure_from_the_learned_potentials": {"cell_angstrom": [10.5, 10.5, 29.0], "elements": "O O O O O O Si O Si Si Si O O O O O Si Si Si O O O O O O Si Si Si O O O Si O O O O Si O O O O Si O O O O Si Si O O Si Si O O Si O O O O O Si Si Si Si O O O Si O O O Si O O Hf O O Hf O Hf O O O Hf O Hf O O O O Hf O Hf Hf Hf Hf O O O O O O Hf O O O Hf O Hf O O O O Hf O O Hf Hf O O O Hf O O Hf O Hf O O O Hf Hf O O O Hf Hf O O O O Hf O O Y Y O O Y O O O Y Ge Y O O O O Y Ge O O O O", "tags": "101110011011010001010010011000100001011110010000100011110011111001010101211122122221221112212111211211222111121122221212211221122111221221112221111111111111111111111", "positions_angstrom": [[8.396, 2.356, 10.037], [5.072, 6.774, 6.302], [5.13, 6.539, 9.821], [6.789, 5.178, 12.354], [0.104, 8.453, 11.947], [7.881, 7.636, 5.965], [1.552, 8.604, 6.307], [7.489, 0.036, 9.529], [4.285, 5.203, 9.549], [4.148, 9.952, 6.14], [0.816, 3.115, 13.106], [3.05, 5.14, 10.574], [2.979, 3.093, 6.209], [4.046, 0.662, 13.461], [3.766, 5.393, 8.032], [9.77, 1.144, 8.397], [4.413, 2.364, 6.441], [6.442, 10.396, 10.807], [8.202, 1.289, 8.8], [5.044, 3.76, 9.742], [1.189, 4.68, 7.791], [5.832, 3.13, 6.133], [1.715, 10.469, 12.196], [2.469, 7.542, 7.172], [9.342, 5.638, 5.244], [9.915, 7.683, 13.193], [2.484, 0.486, 13.528], [9.357, 4.074, 5.69], [6.7, 7.83, 8.156], [0.802, 9.751, 7.171], [0.08, 5.694, 10.15], [0.252, 5.694, 8.652], [4.373, 0.968, 5.592], [9.897, 6.681, 7.652], [2.63, 5.498, 5.709], [5.486, 9.213, 10.159], [3.447, 0.871, 8.594], [8.075, 2.241, 12.68], [0.749, 9.852, 9.765], [4.031, 3.134, 12.006], [8.907, 6.492, 12.606], [7.42, 2.819, 6.413], [1.883, 1.278, 8.411], [10.396, 2.833, 11.809], [0.444, 3.66, 5.603], [4.423, 2.023, 8.029], [1.805, 4.212, 6.334], [0.62, 0.262, 8.41], [10.447, 3.605, 14.374], [3.784, 10.035, 7.732], [9.432, 7.019, 6.112], [6.34, 7.835, 6.579], [5.892, 1.499, 11.032], [7.296, 7.45, 10.793], [6.142, 7.781, 9.706], [0.528, 6.894, 14.097], [8.34, 2.939, 5.004], [7.462, 1.465, 7.346], [4.002, 5.61, 13.039], [3.644, 1.226, 10.16], [4.626, 2.453, 10.658], [7.271, 6.712, 12.242], [3.237, 4.617, 12.107], [3.541, 6.37, 6.757], [8.438, 3.956, 7.089], [6.859, 10.143, 12.305], [2.795, 9.296, 5.435], [9.075, 1.912, 11.479], [5.598, 9.187, 6.015], [9.652, 0.401, 11.482], [0.24, 7.899, 5.568], [0.433, 9.914, 11.367], [7.719, 3.137, 21.977], [1.201, 5.222, 19.484], [2.537, 6.731, 19.869], [9.317, 6.674, 18.578], [7.718, 10.138, 21.978], [3.88, 1.384, 22.474], [8.846, 1.658, 16.512], [1.215, 6.633, 23.57], [7.763, 1.386, 23.935], [10.247, 6.635, 22.176], [10.246, 3.134, 22.178], [7.442, 3.337, 19.909], [2.51, 4.883, 23.946], [1.215, 3.133, 23.57], [1.214, 8.332, 19.504], [0.62, 10.366, 17.341], [5.921, 2.788, 18.7], [7.762, 4.885, 23.933], [6.47, 3.132, 23.564], [3.682, 8.473, 20.346], [9.132, 4.884, 22.462], [4.797, 4.785, 18.442], [10.107, 4.837, 18.371], [7.51, 9.966, 19.819], [0.069, 1.383, 23.99], [3.467, 3.313, 18.07], [8.374, 1.442, 20.078], [5.323, 1.382, 23.996], [5.892, 8.163, 16.442], [1.317, 7.819, 16.727], [1.216, 10.132, 23.57], [0.068, 4.884, 23.992], [2.469, 6.637, 21.988], [8.905, 10.021, 18.461], [7.562, 7.75, 15.232], [8.923, 4.825, 20.377], [4.514, 1.417, 17.875], [10.245, 10.133, 22.179], [0.162, 5.263, 16.536], [3.575, 1.244, 20.103], [4.993, 10.133, 22.183], [6.469, 6.632, 23.563], [2.51, 1.386, 23.947], [5.322, 8.382, 23.995], [5.014, 8.503, 18.114], [9.133, 1.384, 22.462], [0.617, 2.996, 17.989], [2.468, 3.138, 21.987], [7.72, 6.637, 21.977], [7.853, 6.665, 19.921], [3.945, 6.707, 18.355], [2.51, 8.386, 23.944], [3.882, 8.383, 22.473], [8.791, 8.428, 20.449], [10.225, 8.479, 17.879], [5.322, 4.883, 23.995], [7.762, 8.385, 23.932], [8.567, 3.461, 18.279], [2.254, 10.121, 19.889], [9.74, 1.395, 18.16], [0.068, 8.382, 23.992], [4.993, 3.133, 22.183], [3.312, 9.864, 17.835], [6.47, 10.132, 23.564], [9.133, 8.383, 22.462], [2.768, 1.48, 16.564], [6.45, 5.171, 19.631], [6.511, 8.065, 19.385], [4.994, 6.632, 22.181], [3.88, 4.883, 22.474], [2.468, 10.139, 21.988], [5.593, 4.779, 16.691], [8.437, 4.309, 13.538], [7.064, 2.976, 16.504], [8.927, 8.622, 14.015], [1.724, 1.948, 13.846], [6.085, 1.332, 13.474], [1.782, 4.304, 12.692], [2.06, 9.947, 14.781], [8.923, 8.156, 16.562], [2.101, 3.032, 19.764], [1.216, 6.443, 15.638], [1.626, 3.404, 16.002], [2.567, 5.337, 15.604], [6.452, 7.427, 13.463], [0.884, 1.037, 19.785], [3.659, 4.939, 20.351], [5.513, 5.386, 14.46], [2.132, 10.352, 16.463], [6.561, 3.37, 14.44], [5.591, 1.412, 16.283], [5.787, 10.398, 18.758], [7.734, 5.788, 15.158]]}, "structure_after_r2SCAN": {"cell_angstrom": [10.5, 10.5, 29.0], "elements": "O O O O O O Si O Si Si Si O O O O O Si Si Si O O O O O O Si Si Si O O O Si O O O O Si O O O O Si O O O O Si Si O O Si Si O O Si O O O O O Si Si Si Si O O O Si O O O Si O O Hf O O Hf O Hf O O O Hf O Hf O O O O Hf O Hf Hf Hf Hf O O O O O O Hf O O O Hf O Hf O O O O Hf O O Hf Hf O O O Hf O O Hf O Hf O O O Hf Hf O O O Hf Hf O O O O Hf O O Y Y O O Y O O O Y Ge Y O O O O Y Ge O O O O", "tags": "101110011011010001010010011000100001011110010000100011110011111001010101211122122221221112212111211211222111121122221212211221122111221221112221111111111111111111111", "positions_angstrom": [[8.398, 2.377, 10.021], [5.072, 6.774, 6.302], [5.138, 6.557, 9.833], [6.848, 5.215, 12.307], [0.103, 8.49, 11.885], [7.881, 7.636, 5.965], [1.552, 8.604, 6.307], [7.511, 0.035, 9.545], [4.3, 5.219, 9.54], [4.148, 9.952, 6.14], [0.82, 3.165, 13.113], [3.049, 5.137, 10.544], [2.979, 3.093, 6.209], [4.056, 0.709, 13.416], [3.766, 5.393, 8.032], [9.77, 1.144, 8.397], [4.413, 2.364, 6.441], [6.452, 10.416, 10.812], [8.202, 1.289, 8.8], [5.062, 3.778, 9.722], [1.189, 4.68, 7.791], [5.832, 3.13, 6.133], [1.748, 10.479, 12.157], [2.469, 7.542, 7.172], [9.342, 5.638, 5.244], [9.951, 7.735, 13.148], [2.493, 0.532, 13.484], [9.357, 4.074, 5.69], [6.7, 7.83, 8.156], [0.802, 9.751, 7.171], [0.082, 5.687, 10.15], [0.252, 5.694, 8.652], [4.373, 0.968, 5.592], [9.897, 6.681, 7.652], [2.63, 5.498, 5.709], [5.5, 9.224, 10.174], [3.447, 0.871, 8.594], [8.076, 2.299, 12.664], [0.758, 9.86, 9.753], [4.058, 3.16, 11.983], [8.958, 6.524, 12.587], [7.42, 2.819, 6.413], [1.883, 1.278, 8.411], [10.376, 2.928, 11.823], [0.444, 3.66, 5.603], [4.423, 2.023, 8.029], [1.805, 4.212, 6.334], [0.62, 0.262, 8.41], [10.483, 3.694, 14.389], [3.784, 10.035, 7.732], [9.432, 7.019, 6.112], [6.34, 7.835, 6.579], [5.904, 1.521, 10.98], [7.349, 7.475, 10.74], [6.153, 7.797, 9.7], [0.607, 7.014, 14.043], [8.34, 2.939, 5.004], [7.462, 1.465, 7.346], [4.009, 5.653, 12.983], [3.64, 1.24, 10.16], [4.634, 2.468, 10.627], [7.336, 6.74, 12.184], [3.25, 4.635, 12.077], [3.541, 6.37, 6.757], [8.438, 3.956, 7.089], [6.857, 10.215, 12.322], [2.795, 9.296, 5.435], [9.084, 1.972, 11.469], [5.598, 9.187, 6.015], [9.693, 0.474, 11.477], [0.24, 7.899, 5.568], [0.449, 9.956, 11.343], [7.551, 3.368, 21.908], [1.082, 5.457, 19.4], [2.435, 6.963, 19.794], [9.211, 6.891, 18.503], [7.551, 10.37, 21.909], [3.713, 1.615, 22.405], [8.693, 1.8, 16.466], [1.047, 6.864, 23.5], [7.595, 1.617, 23.866], [10.079, 6.866, 22.107], [10.078, 3.366, 22.109], [7.322, 3.567, 19.83], [2.342, 5.114, 23.877], [1.048, 3.364, 23.501], [1.097, 8.552, 19.452], [0.52, 10.582, 17.275], [5.78, 3.007, 18.656], [7.594, 5.116, 23.864], [6.302, 3.363, 23.495], [3.54, 8.693, 20.309], [8.965, 5.115, 22.393], [4.684, 5.014, 18.345], [10.005, 5.061, 18.276], [7.39, 10.186, 19.74], [-0.099, 1.614, 23.921], [3.332, 3.547, 17.966], [8.246, 1.664, 20.019], [5.155, 1.613, 23.926], [5.834, 8.331, 16.306], [1.26, 8.082, 16.683], [1.048, 10.363, 23.501], [-0.099, 5.115, 23.923], [2.301, 6.868, 21.919], [8.826, 10.238, 18.431], [7.553, 7.856, 15.152], [8.796, 5.049, 20.308], [4.39, 1.613, 17.833], [10.077, 10.364, 22.11], [0.181, 5.512, 16.494], [3.452, 1.469, 20.032], [4.826, 10.364, 22.114], [6.302, 6.863, 23.494], [2.342, 1.618, 23.878], [5.154, 8.613, 23.926], [4.951, 8.707, 17.96], [8.965, 1.615, 22.393], [0.512, 3.214, 17.918], [2.3, 3.369, 21.918], [7.552, 6.868, 21.908], [7.742, 6.886, 19.841], [3.862, 6.945, 18.288], [2.342, 8.616, 23.875], [3.714, 8.614, 22.404], [8.651, 8.647, 20.389], [10.118, 8.702, 17.825], [5.155, 5.114, 23.926], [7.594, 8.616, 23.863], [8.462, 3.672, 18.21], [2.131, 10.339, 19.824], [9.632, 1.617, 18.093], [-0.1, 8.613, 23.923], [4.826, 3.364, 22.114], [3.224, 10.04, 17.782], [6.302, 10.363, 23.495], [8.965, 8.614, 22.393], [2.652, 1.637, 16.531], [6.34, 5.396, 19.529], [6.433, 8.277, 19.226], [4.826, 6.863, 22.112], [3.713, 5.114, 22.405], [2.3, 10.37, 21.919], [5.51, 4.963, 16.613], [8.458, 4.355, 13.537], [6.954, 3.149, 16.472], [8.96, 8.678, 13.962], [1.708, 1.969, 13.795], [6.072, 1.438, 13.435], [1.816, 4.332, 12.706], [2.081, 10.024, 14.754], [8.822, 8.395, 16.512], [1.982, 3.267, 19.691], [1.261, 6.679, 15.621], [1.664, 3.634, 16.013], [2.616, 5.581, 15.63], [6.486, 7.474, 13.374], [0.772, 1.265, 19.73], [3.533, 5.162, 20.273], [5.524, 5.503, 14.382], [2.042, 10.49, 16.416], [6.542, 3.483, 14.394], [5.463, 1.61, 16.248], [5.68, 10.601, 18.67], [7.75, 5.893, 15.153]]}, "run_times": ["melt and quench of 2 cells with the learned potential PET-MAD, 64 runs (165 atoms): 2,286 to 6,324 s each on 4 vCPUs (AMD EPYC, Intel Xeon).", "r²SCAN relaxation, 128 runs (165 atoms): 93 to 1,275 s each on 16 vCPUs (AMD EPYC, Intel Xeon).", "HSE06 single point, 4 runs (165 atoms): 415 to 929 s each on 16 vCPUs (AMD EPYC, Intel Xeon)."]}